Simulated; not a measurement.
{"formula": "Mg3V2O8", "space_group": "Cmce", "property": "a calculation that gave no result", "of": {"calculation": "a search for hops corrected by DFT", "settings": {"ion": "O", "by": "vacancy", "directions": 1}}, "method": {"name": "a search for hops corrected by DFT, for the crystal as relaxed in r²SCAN", "program": "UPET 0.3.1, and the DFT code"}, "notes": ["The remaining notes are on the crystal's structure and ground state.", "In our tests on thirteen oxides of pentavalent V, the gap in r²SCAN was from 13% narrower than the measured one to 30% wider, and more often wider."], "caution": "The crystal's structure or ground state is in some doubt; see the notes after the results.", "structure": {"cell": {"a": 6.032, "b": 11.436, "c": 8.292}, "sites": [["Mg", "4a", 0, 0, 0], ["Mg", "8e", 0.25, 0.1357, 0.25], ["V", "8f", 0, 0.1203, 0.6197], ["O", "8f", 0, 0.0024, 0.2458], ["O", "8f", 0, 0.2482, 0.7262], ["O", "16g", 0.2285, 0.1176, 0.501]], "relaxed_in": "r²SCAN", "starting_structure": "a calculated one from the Materials Project"}, "ground_state": {"method": "r²SCAN", "program": "dft", "energy_above_hull_meV_per_atom": 0, "magnetic_order": "none"}, "notes_on_the_results": {"notes": ["No barrier is given for O by vacancies, since DFT didn't settle the saddle in 10 steps from the learned potential's structure. The search ran in the learned potential PET-OMat, in a supercell of 78 atoms that repeats every 8.3 Å, with the crystal's lattice held. The vacancy is made by removing O²⁻, against a uniform background charge. As the potential relaxes it in this supercell, without DFT, the vacancy is lowest at O1 (1 atom of V has moved 1.4 Å). It is 0.41 eV higher at O3 and 0.90 eV higher at O2. In r²SCAN, O1 is the lowest, and O3 is 0.44 eV higher and O2 is 1.00 eV higher. Energies are counted from the vacancy's lowest form, and the potential's values, in the same supercell, are in brackets. Those come from structures that the potential relaxed and DFT didn't. The vacancy's hops calculated in r²SCAN are one from O3 to O3, of 2.76 Å along a, with its saddle at 1.65 eV (1.29); one from O3 to O2, of 3.17 Å along ⟨212⟩, at 2.02 eV (1.80). DFT's steps broke off before they had settled the saddle at 2.02 eV, so that energy is only the last step's, and is no result. The potential's own energies, on structures that it relaxed and DFT didn't, give 1.80 eV in this supercell. Taken as they stand, DFT's give a path along a at 2.02 eV. That figure comes from a run that broke down, so it is no result. Within one search, any second potential only recalculates the energies, with no atom moved, and its figures aren't given here.", "The remaining notes are on the crystal's structure and ground state.", "Learned potentials relaxed some other structures of this formula and put them higher, and DFT didn't calculate them, so one may still be lower."]}, "run_times": {"this_calculation": ["The learned potential PET-MAD, relaxations and nudged elastic bands for a vacancy's hops (77 atoms, at least 13 paths, minima and saddles relaxed again with 311 atoms): 24 min on 16 vCPUs (Intel Xeon).", "The learned potential PET-OMat, relaxations and nudged elastic bands for a vacancy's hops (77 atoms, at least 13 paths, minima and saddles relaxed again with 311 atoms): 40 min on 16 vCPUs (AMD EPYC).", "The learned potential PET-OMat, finite-difference Hessian to precondition DFT's steps, 5 runs (77 atoms): 65 to 71 s each on 4 vCPUs (AMD EPYC), summing to 5.7 min.", "r²SCAN single point, 37 runs (77 atoms, 1 k-point, charged cell): 14 to 21 s each on 4 vCPUs (AMD EPYC), summing to 10 min.", "Together these used 18 vCPU-hours."]}}